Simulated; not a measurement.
{"formula": "In2GeS4", "space_group": "Pnma", "property": "refractive index and optical absorption", "method": {"name": "r²SCAN by independent particles, moved to HSE06's gap, without excitons, local fields, phonons or spin–orbit coupling", "program": "dft", "known_error": "In our tests on 54 crystals with direct gaps over 1.2 eV, it missed the refractive index measured below the gap by 3% on average, while Abbe numbers were about a quarter too high, and absorption near the edge was often only half the measured."}, "notes": ["The onsets share the error of HSE06's gap. In our tests on 150 semiconductors to which it gave 1 to 4 eV, HSE06 missed the measured gap by 0.3 eV on average, and was up to about 1 eV too narrow in ionic ones."], "caution": "Some of these results are doubtful; see the notes after them.", "values": {"refractive_index_at_long_wavelengths": 2.79, "electronic_permittivity": 7.79, "refractive_index_at_589_nm": 3.16, "refractive_index_at_589_nm_by_polarisation": {"along a": 3.15, "along b": 3.2, "along c": 3.14}, "birefringence_at_long_wavelengths": 0.118, "birefringence_at_589_nm": 0.052, "abbe_number": null, "onset_of_direct_absorption_at_1_per_μm_eV": 1.99, "onset_above_band_gap_eV": 0.7, "onset_of_direct_absorption_at_10_per_μm_eV": 3.06, "direct_absorption_at_589_nm_per_μm": 3.1, "efficiency_of_an_ideal_solar_cell_0.5_μm_thick_by_direct_absorption_percent": 19.5}, "structure": {"cell": {"a": 12.707, "b": 3.891, "c": 12.839}, "sites": [["In", "4c", 0.0711, 0.25, 0.0955], ["In", "4c", 0.1247, 0.25, 0.6371], ["Ge", "4c", 0.3189, 0.25, 0.8662], ["S", "4c", 0.0889, 0.25, 0.4478], ["S", "4c", 0.265, 0.25, 0.1877], ["S", "4c", 0.3803, 0.25, 0.4741], ["S", "4c", 0.4673, 0.25, 0.7421]], "relaxed_in": "r²SCAN", "starting_structure": "a guess, made by putting other elements into another crystal's structure, and relaxing or resizing it with learned potentials"}, "ground_state": {"method": "r²SCAN", "program": "dft", "energy_above_hull_meV_per_atom": 43, "magnetic_order": "none"}, "notes_on_the_results": {"notes": ["Every transition is moved up by 0.39 eV, which makes the least direct gap 1.29 eV, as in HSE06. That is also its band gap.", "The transition across r²SCAN's least direct gap, at Γ, is weak: its Kane energy 2|p|²/m is 0.32 eV, as a mean over polarisations (0.00 along a, 0.00 along b and 0.95 along c). The first transition at that point whose mean Kane energy is 1 eV or more lies 1.53 eV higher.", "Direct absorption that is under 1 per μm, but can still matter in a thick piece, begins at the least direct gap of 1.29 eV.", "Some polarisation reaches 1 per μm at 1.89 eV, and at 2.05 eV all of them do, a spread of 0.16 eV. By axis, it is first reached at 2.02 eV along a, 2.05 eV along b and 1.89 eV along c.", "Up to 8 eV, the mean ε₂, smoothed, has a peak of 12 at 5.2 eV.", "Light of 589 nm lies above the direct gap, so the index there is the real part of a complex one, which we haven't tested and which can change fast with the wavelength. The mean index rises by 0.1649 from 656 to 486 nm, for an Abbe number of 13.1, which doesn't count, since the crystal absorbs at or near those wavelengths.", "Sunlight (AM1.5G) offers 36.0 mA/cm² above the band gap of 1.29 eV, of which a film 500 nm thick on a mirror, with no reflection at its front, absorbs 21.5. With only the radiative loss of a perfect absorber with that gap, a film's efficiency would be 19.5%.", "The remaining notes are on the crystal's structure and ground state.", "At its size, the gap in r²SCAN is typically 20 to 40% too narrow, by our tests, and can be under half the real one."]}, "run_times": {"this_property": ["HSE06 single point (28 atoms, 24 k-points): 28 s on 32 vCPUs (AMD EPYC).", "r²SCAN single point with independent-particle optics, 2 runs (28 atoms, 48 k-points): 21 s (1 k-point for the optics, 41 empty bands) and 5.4 min (118 empty bands) on 16 vCPUs (AMD EPYC).", "Together these used 1.8 vCPU-hours."]}}